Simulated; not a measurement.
{"formula": "Zr2Fe3Ir", "space_group": "R-3m", "property": "Mössbauer parameters", "of": {"nucleus": "193Ir"}, "method": {"name": "r²SCAN", "program": "dft", "known_error": "These runs use the DFT code's usual PAW data, as the ground state did."}, "notes": ["The hyperfine field rests on the calculated magnetic order, leaves out its orbital and dipolar parts, which can be as large, and isn't given as a value. It has hardly been tested at this nucleus, and may be several times off.", "Spin–orbit coupling is left out, which can move the gradients at and beside Ir. In our tests it moved some heavy elements' by next to nothing, and Bi's in Bi₂Se₃ by over half.", "The gradients are those of the magnetic state, whose order, uneven filling of the orbitals or slight distortion can give a site a gradient or an asymmetry that the structure's symmetry forbids.", "The remaining notes are on the crystal's structure and ground state.", "r²SCAN can give a metal moments that are too large, or that the real one lacks, and can choose the wrong order."], "structure": {"cell": {"a": 5.026, "c": 12.774}, "sites": [["Zr", "6c", 0, 0, 0.376], ["Fe", "9d", 0.5, 0, 0.5], ["Ir", "3a", 0, 0, 0]], "relaxed_in": "r²SCAN", "starting_structure": "a calculated one from the Alexandria database"}, "values": {"sites": {"Ir": {"isomer_shift_mm_per_s": 1.68, "quadrupole_splitting_mm_per_s": -3.05, "Vzz_1e21_V_per_m2": -19.8, "asymmetry": 0, "Vzz_axis": "along c", "contact_hyperfine_field_T": null}}}, "ground_state": {"method": "r²SCAN", "program": "dft", "energy_above_hull_meV_per_atom": 0, "magnetic_order": "ferromagnetic"}, "notes_on_the_results": {"notes": ["The parameters are for atoms at rest. Velocities are for the γ ray of 73 keV. The splitting has the sign of eQVzz, for the ground level's tabulated quadrupole moment Q of +751 mb (Stone, IAEA, INDC(NDS)-0833, 2021).", "At Ir the calculation gives a contact hyperfine field of −45.0 T, counted as positive along the crystal's net spin moment.", "By Löwdin's projections in the DFT code, Ir's d orbitals hold 7.99 electrons, and dxy + dx²−y² − (dxz + dyz)/2 − dz² is +0.02, with z along the axis of Vzz. These counts move charge from anions to cations, so they compare only between sites with like neighbours, and to about 0.03 electron. A positive imbalance makes Vzz more positive, but uneven p orbitals, which aren't counted, often outweigh it.", "The isomer shift is against Ir metal, from the density at the nucleus by a straight line that is fitted to the measured shifts of 7 sites. So few sites make the known error itself unsure, and five of them are complex ions, which we calculated in salts of our own choice."]}, "run_times": {"this_property": ["r²SCAN single point with electric field gradients (6 atoms, 16×16×16 k-mesh, spin-polarised): 94 s on 16 vCPUs (Intel Xeon).", "r²SCAN single point with electric field gradients on a coarser k-mesh as a check (6 atoms, 13×13×13 k-mesh, spin-polarised): 4.3 min on 4 vCPUs (Intel Xeon).", "r²SCAN single point (6 atoms, 1,024 k-points, spin-polarised): 56 s on 4 vCPUs (AMD EPYC).", "Together these used 46 vCPU-minutes."]}}